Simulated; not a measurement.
{"formula": "CsRb2IrBr6", "space_group": "Pmmn", "property": "electric field gradients and quadrupole couplings", "method": {"name": "r²SCAN+rVV10", "program": "dft", "known_error": "These runs use's own PAW data, which differ from the ground state's."}, "notes": ["The gradients are for atoms at rest. Vzz is the tensor's principal value of largest size. A coupling is the size of eQVzz/h, for the isotope's tabulated quadrupole moment Q (Stone, IAEA, INDC(NDS)-0833, 2021). A site's number counts its element's sites in the structure's order.", "Spin–orbit coupling is left out, which can move the gradients at and beside Ir. In our tests it moved some heavy elements' by next to nothing, and Bi's in Bi₂Se₃ by over half.", "The remaining notes are on the crystal's structure and ground state.", "In our tests on compounds of Rh, Ir, Pd, Pt or Au with oxygen or a halogen, the gap in r²SCAN+rVV10 was typically 30 to 50% narrower than HSE06's, which may itself be too wide.", "With spin–orbit coupling a gap in r²SCAN+rVV10 is usually too narrow, so it needn't be nearer the real one than the gap without."], "structure": {"origin_choice": 2, "cell": {"a": 7.368, "b": 11.248, "c": 9.398}, "sites": [["Cs", "2a", 0.25, 0.25, 0.1679], ["Rb", "4e", 0.25, 0.0399, 0.6689], ["Ir", "2b", 0.25, 0.75, 0.3225], ["Br", "4e", 0.25, 0.5283, 0.3194], ["Br", "4f", 0.5106, 0.25, 0.8651], ["Br", "4f", 0.5154, 0.25, 0.484]], "relaxed_in": "r²SCAN+rVV10", "starting_structure": "a calculated one from the Alexandria database"}, "values": {"sites": {"Cs": {"Vzz_1e21_V_per_m2": 3.63, "asymmetry": 0.41, "isotope": "133Cs", "quadrupole_coupling_size_MHz": 0.301, "highest_NQR_line_MHz": 0.063}, "Rb": {"Vzz_1e21_V_per_m2": 2.58, "asymmetry": 0.52, "isotope": "87Rb", "quadrupole_coupling_size_MHz": 8.34, "highest_NQR_line_MHz": 4.36}, "Ir": {"Vzz_1e21_V_per_m2": 1.13, "asymmetry": 0.05, "Vzz_axis": "along c", "isotope": "191Ir", "quadrupole_coupling_size_MHz": 22.3, "highest_NQR_line_MHz": 11.2}, "Br1": {"Vzz_1e21_V_per_m2": 38.7, "asymmetry": 0.1, "isotope": "79Br", "quadrupole_coupling_size_MHz": 289, "highest_NQR_line_MHz": 145}, "Br2": {"Vzz_1e21_V_per_m2": 40.6, "asymmetry": 0.04, "isotope": "79Br", "quadrupole_coupling_size_MHz": 303, "highest_NQR_line_MHz": 152}, "Br3": {"Vzz_1e21_V_per_m2": 38.5, "asymmetry": 0.01, "isotope": "79Br", "quadrupole_coupling_size_MHz": 288, "highest_NQR_line_MHz": 144}}}, "ground_state": {"method": "r²SCAN+rVV10", "program": "dft", "energy_above_hull_meV_per_atom": 69, "magnetic_order": "none"}, "notes_on_the_results": {"notes": ["By Löwdin's projections in the DFT code, Ir's d orbitals hold 7.78 electrons, and dxy + dx²−y² − (dxz + dyz)/2 − dz² is +0.03, with z along the axis of Vzz. These counts move charge from anions to cations, so they compare only between sites with like neighbours, and to about 0.03 electron. A positive imbalance makes Vzz more positive, but uneven p orbitals, which aren't counted, often outweigh it.", "The gradient at Ir is less sure than the known error says."]}, "run_times": {"this_property": ["r²SCAN+rVV10 single point with electric field gradients (20 atoms, 48 k-points): 18 s on 4 vCPUs (Intel Xeon).", "r²SCAN+rVV10 single point (20 atoms, 48 k-points): 23 s on 16 vCPUs (Intel Xeon).", "Together these used 7.3 vCPU-minutes."]}}